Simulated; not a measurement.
{"formula": "ReGaSi", "space_group": "P4/nmm", "property": "dielectric response", "method": {"name": "r²SCAN perturbation theory, at 0 K", "program": "dft", "known_error": "In our tests against measurements, in r²SCAN, electronic permittivities over 5, in transition metals' compounds, were typically 16% too high (12 crystals), and static ones over 40 were from 6 to 130% too high, the largest worst (8, mostly measured at room temperature)."}, "notes": ["In our tests on crystals that have gaps under 1.5 eV and no Pb or Bi, the electronic permittivity was up to 40% off.", "The indices and the reflectance, at normal incidence, hold well below the gap and above the vibrations, and the polarisability is by Clausius and Mossotti's relation. A single permittivity is a mean over directions, and the single index and the reflectance follow from the mean electronic permittivity. The principal indices are listed lowest first, and the birefringence is their spread.", "Tensors have x along a and y in the plane of a and b, and a Born tensor is that of the atom at its site's listed position, with a row for each direction of the field.", "The listed frequencies are harmonic, at Γ and transverse, with each degenerate set given once. Stability away from Γ wasn't calculated.", "The values leave out spin–orbit coupling.", "The remaining notes are on the crystal's structure and ground state.", "In an intermetallic compound, boride, carbide or silicide of a transition metal, the gap in r²SCAN can be too wide as well as too narrow."], "caution": "Some of these results are doubtful; see the notes after them.", "values": {"static_permittivity": 44.1, "electronic_permittivity": 19.5, "ionic_permittivity": 24.5, "refractive_index": 4.42, "principal_refractive_indices": [4.312, 4.312, 4.62], "birefringence": 0.307, "reflectance_below_the_gap": 0.398, "electronic_polarisability_Å3_per_formula_unit": 8.39, "static_permittivity_tensor": [[47.6, 0, 0], [0, 47.6, 0], [0, 0, 37.0]], "electronic_permittivity_tensor": [[18.6, 0, 0], [0, 18.6, 0], [0, 0, 21.3]], "born_charges_e": [{"site": "Re", "mean": -7.31, "tensor": [[-7.54, 0, 0], [0, -7.54, 0], [0, 0, -6.83]]}, {"site": "Ga", "mean": 3.23, "tensor": [[3.43, 0, 0], [0, 3.43, 0], [0, 0, 2.81]]}, {"site": "Si", "mean": 4.08, "tensor": [[4.11, 0, 0], [0, 4.11, 0], [0, 0, 4.03]]}], "infrared_active_frequencies_cm-1": [132, 196, 280, 444], "permittivity_that_each_adds": [10.7, 4.08, 8.66, 1.13], "other_optical_frequencies_cm-1": [134, 172, 197, 247, 352, 448], "highest_polar_longitudinal_frequency_cm-1": 482}, "structure": {"origin_choice": 2, "cell": {"a": 3.189, "c": 8.026}, "sites": [["Re", "2c", 0.25, 0.25, 0.2299], ["Ga", "2c", 0.25, 0.25, 0.5858], ["Si", "2c", 0.25, 0.25, 0.9151]], "relaxed_in": "r²SCAN", "starting_structure": "a calculated one from the Materials Cloud three-dimensional crystals database, as copied in the data set Massive Atomic Diversity"}, "ground_state": {"method": "r²SCAN", "program": "dft", "energy_above_hull_meV_per_atom": 0, "magnetic_order": "none"}, "notes_on_the_results": {"notes": ["The k-mesh may be coarse for the vibrations. It wasn't refined further, since a small error in their forces would change the static permittivity by under 4%.", "The least direct gap is only 0.94 eV in r²SCAN, whose gaps are usually too narrow, so the electronic permittivity and the figures that grow with it may be too large. In our tests r²SCAN's ε∞ was 7% above measurement in GaAs, but 29% in Cu₂O, whose band edge has d states.", "Of the 24.5 that the ions add to the mean permittivity, 10.7 comes from the vibration at 132 cm⁻¹ (kinetic energy 75% Ga and 22% Re), 8.66 from that at 280 cm⁻¹ (87% Si and 13% Re) and 4.08 from that at 196 cm⁻¹ (69% Ga and 30% Re). The polar vibrations' mean frequency, weighted by what each adds and taken over inverse squares, is 172 cm⁻¹.", "The lowest optical vibration's kinetic energy is 75% Ga and 22% Re, and the highest one's 97% Si.", "The structure's symmetry forbids piezoelectricity."]}, "run_times": {"this_property": ["r²SCAN DFPT Γ-point phonons, permittivity and Born charges with their ground state (6 atoms, 256 k-points, further k-points of its own for the field's response): 23 s on 16 vCPUs (Intel Xeon)."]}}